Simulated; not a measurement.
{"formula": "CsGdCoO3", "space_group": "Cmcm", "property": "Bader charges", "method": {"name": "r²SCAN+U (U = 2.3 eV on Co), with Bader's analysis of the density", "program": "our DFT code", "known_error": "In our tests on over 100 crystals, our DFT code's and VASP's mean charges of an element differed by 0.01 e in the median, and by about 0.3 e at most, in perchlorates, where our DFT code's match a calculation with all the electrons."}, "notes": ["A Bader charge is not an oxidation state: in a salt it's usually smaller, and in an alloy it also counts how the atoms share the space.", "Our own script averages the atoms' charges, and gives any maximum of the density on a bond between two like atoms of a non-metal or metalloid to those atoms.", "The remaining notes are on the crystal's structure and ground state.", "In our tests on oxides, the gap in r²SCAN with a U missed measured ones by 0.5 eV on average, and was about as often too wide as too narrow.", "r²SCAN+U can choose the wrong magnetic order, or give one to a crystal that really has none."], "caution": "The crystal's structure or ground state is in some doubt; see the notes after the results.", "structure": {"cell": {"a": 3.608, "b": 13.264, "c": 9.322}, "sites": [["Cs", "4c", 0, 0.2725, 0.25], ["Gd", "4a", 0, 0, 0], ["Co", "4c", 0, 0.5471, 0.25], ["O", "4c", 0, 0.9704, 0.25], ["O", "8f", 0, 0.3974, 0.5595]], "relaxed_in": "r²SCAN+U (U = 2.3 eV on Co)", "starting_structure": "a calculated one from the Open Quantum Materials Database"}, "values": {"mean_charges_e": {"Cs": 0.84, "Gd": 2.09, "Co": 1.18, "O": -1.37}, "mean_basin_volumes_Å3": {"Cs": 34.7, "Gd": 15.0, "Co": 11.2, "O": 16.9}}, "ground_state": {"method": "r²SCAN+U", "program": "our DFT code", "energy_above_hull_meV_per_atom": 32, "magnetic_order": "ferrimagnetic", "kind_of_order_is_decided_in_this_method": false}, "notes_on_the_results": {"notes": ["The remaining notes are on the crystal's structure and ground state.", "The magnetic order is undecided, since the lowest states are too close to rank with confidence."]}, "run_times": {"this_property": ["Our DFT code, r²SCAN+U single point with Bader charges (12 atoms, 160 k-points, spin-polarised): 88 s on 4 vCPUs (Intel Xeon)."]}}